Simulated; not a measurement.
{"series": "Permittivity and gap: rutile TiO₂ with n times 2 Al for Ti and 1 O vacancy, in the lowest arrangement found, as a (101) film strained 50% of the way to the lattice of MoO₂", "what_changes": "the share", "about": "These values are gathered from the members' own records, and the series may have further members that aren't given here. A pair of members is compared in the methods that have both. The methods disagree on it if two put it in opposite orders, each by more than any stated margin, and it's otherwise too close to tell if one is within that margin. Signs are counted likewise. A percentage is null where the mean size is within the margin. Agreement between methods doesn't show that they're right.", "quantities": [{"quantity": "1000 over the static permittivity normal to the film", "methods_and_checks": [{"for": ["n = 0"], "about": "DFT in VASP at 0 K, in small ordered cells, from structures that the learned potential PET-MAD proposed. Each functional has its own relaxations. A ferroelectric cell's permittivity is that of one frozen domain. So a dopant or strain that makes it more polar can lower it here, and yet raise it at room temperature, by bringing the Curie point nearer. No such permittivity has a check against measurements. Of the checks against measurements that bear on such cells, r²SCAN+rVV10 passed 1 and missed 3, as the members' records say. Undoped rutile TiO₂ is much too soft here. Its permittivity in r²SCAN+rVV10 is about 270 along a and 440 along c, against a measured 90 and 167 at room temperature, and 115 and 251 at 4 K (Samara and Peercy). So it probably turns polar too readily with strain or dopants. In PBEsol even the stress-free crystal distorts, by its vibration at (½, ½, ¼), which the real one doesn't."}, {"for": ["n = 1 in 16 formula units, Ti₁₄Al₂O₃₁", "n = 1 in 8 formula units, Ti₆Al₂O₁₅"], "about": "DFT in VASP at 0 K, in small ordered cells, from structures that the learned potential PET-MAD proposed. Each functional has its own relaxations. A ferroelectric cell's permittivity is that of one frozen domain. So a dopant or strain that makes it more polar can lower it here, and yet raise it at room temperature, by bringing the Curie point nearer. No such permittivity has a check against measurements. Of the checks against measurements that bear on such cells, r²SCAN+rVV10 passed 1 and missed 4, as the members' records say. It missed the check of changes with doping and alloying. A doped cell is one arrangement in one shape of cell, either of which can decide the sign of a change. Undoped rutile TiO₂ is much too soft here. Its permittivity in r²SCAN+rVV10 is about 270 along a and 440 along c, against a measured 90 and 167 at room temperature, and 115 and 251 at 4 K (Samara and Peercy). So it probably turns polar too readily with strain or dopants. In PBEsol even the stress-free crystal distorts, by its vibration at (½, ½, ¼), which the real one doesn't."}], "members": [{"member": "n = 0", "note": "Its own record lists a doubt.", "r²SCAN+rVV10": 4.1, "PBEsol": 3.5, "LDA": 2.8}, {"member": "n = 1 in 16 formula units, Ti₁₄Al₂O₃₁", "note": "Its own record lists a doubt."}, {"member": "n = 1 in 8 formula units, Ti₆Al₂O₁₅", "note": "As the cell repeats, its added Al atoms form endless sheets of sites under 4.7 Å apart. By formal charges, its ions' shifts give a polarisation in µC/cm² of 16.1 in r²SCAN+rVV10, 17.1 in PBEsol and 15 in the LDA. Since the film keeps the shear of its dopants' order, lengths in its plane differ by up to 1.3% in r²SCAN+rVV10 from those of an unsheared film on that electrode, whose permittivity could differ by tens of percent. Its own record lists a doubt.", "r²SCAN+rVV10": 16.1, "PBEsol": 14.0, "LDA": 16.2}]}, {"quantity": "1000 over the mean static permittivity", "methods_and_checks": [{"for": ["n = 0"], "about": "DFT in VASP at 0 K, in small ordered cells, from structures that the learned potential PET-MAD proposed. Each functional has its own relaxations. A ferroelectric cell's permittivity is that of one frozen domain. So a dopant or strain that makes it more polar can lower it here, and yet raise it at room temperature, by bringing the Curie point nearer. No such permittivity has a check against measurements. Of the checks against measurements that bear on such cells, r²SCAN+rVV10 passed 1 and missed 3, as the members' records say. Undoped rutile TiO₂ is much too soft here. Its permittivity in r²SCAN+rVV10 is about 270 along a and 440 along c, against a measured 90 and 167 at room temperature, and 115 and 251 at 4 K (Samara and Peercy). So it probably turns polar too readily with strain or dopants. In PBEsol even the stress-free crystal distorts, by its vibration at (½, ½, ¼), which the real one doesn't."}, {"for": ["n = 1 in 16 formula units, Ti₁₄Al₂O₃₁", "n = 1 in 8 formula units, Ti₆Al₂O₁₅"], "about": "DFT in VASP at 0 K, in small ordered cells, from structures that the learned potential PET-MAD proposed. Each functional has its own relaxations. A ferroelectric cell's permittivity is that of one frozen domain. So a dopant or strain that makes it more polar can lower it here, and yet raise it at room temperature, by bringing the Curie point nearer. No such permittivity has a check against measurements. Of the checks against measurements that bear on such cells, r²SCAN+rVV10 passed 1 and missed 4, as the members' records say. It missed the check of changes with doping and alloying. A doped cell is one arrangement in one shape of cell, either of which can decide the sign of a change. Undoped rutile TiO₂ is much too soft here. Its permittivity in r²SCAN+rVV10 is about 270 along a and 440 along c, against a measured 90 and 167 at room temperature, and 115 and 251 at 4 K (Samara and Peercy). So it probably turns polar too readily with strain or dopants. In PBEsol even the stress-free crystal distorts, by its vibration at (½, ½, ¼), which the real one doesn't."}], "members": [{"member": "n = 0", "note": "Its own record lists a doubt.", "r²SCAN+rVV10": 4.1, "PBEsol": 4.0, "LDA": 2.6}, {"member": "n = 1 in 16 formula units, Ti₁₄Al₂O₃₁", "note": "Its own record lists a doubt."}, {"member": "n = 1 in 8 formula units, Ti₆Al₂O₁₅", "note": "As the cell repeats, its added Al atoms form endless sheets of sites under 4.7 Å apart. By formal charges, its ions' shifts give a polarisation in µC/cm² of 16.1 in r²SCAN+rVV10, 17.1 in PBEsol and 15 in the LDA. Since the film keeps the shear of its dopants' order, lengths in its plane differ by up to 1.3% in r²SCAN+rVV10 from those of an unsheared film on that electrode, whose permittivity could differ by tens of percent. Its own record lists a doubt.", "r²SCAN+rVV10": 22.2, "PBEsol": 20.1, "LDA": 21.9}]}, {"quantity": "the permittivity between fields of ±1 MV/cm normal to the film", "methods_and_checks": [{"for": ["n = 0"], "about": "DFT in VASP at 0 K, in small ordered cells, from structures that the learned potential PET-MAD proposed. Each functional has its own relaxations. Of the checks against measurements that bear on such cells, r²SCAN+rVV10 passed none and missed 1, as the members' records say."}, {"for": ["n = 1 in 16 formula units, Ti₁₄Al₂O₃₁", "n = 1 in 8 formula units, Ti₆Al₂O₁₅"], "about": "DFT in VASP at 0 K, in small ordered cells, from structures that the learned potential PET-MAD proposed. Each functional has its own relaxations. Of the checks against measurements that bear on such cells, r²SCAN+rVV10 passed none and missed 1, as the members' records say. A doped cell is one arrangement in one shape of cell, either of which can decide the sign of a change."}], "members": [{"member": "n = 0", "note": "The field switches it in PBEsol. Its own record lists a doubt.", "r²SCAN+rVV10": 348.0, "PBEsol": 430.0, "LDA": 321.0}, {"member": "n = 1 in 16 formula units, Ti₁₄Al₂O₃₁", "note": "The field switches it in every functional. Its own record lists a doubt."}, {"member": "n = 1 in 8 formula units, Ti₆Al₂O₁₅", "note": "As the cell repeats, its added Al atoms form endless sheets of sites under 4.7 Å apart. Since the film keeps the shear of its dopants' order, lengths in its plane differ by up to 1.3% in r²SCAN+rVV10 from those of an unsheared film on that electrode, whose permittivity could differ by tens of percent. Its own record lists a doubt.", "r²SCAN+rVV10": 61.4, "PBEsol": 70.1, "LDA": 60.6}]}, {"quantity": "the gap, in eV", "methods_and_checks": [{"for": ["n = 0"], "about": "DFT in VASP at 0 K, in small ordered cells, from structures that the learned potential PET-MAD proposed. Each functional has its own relaxations, but for the hybrids and any G₀W₀, which are on the r²SCAN+rVV10 structures. Of the checks against measurements that bear on such cells, HSE06 passed 1 and missed none, as the members' records say."}, {"for": ["n = 1 in 16 formula units, Ti₁₄Al₂O₃₁", "n = 1 in 8 formula units, Ti₆Al₂O₁₅"], "about": "DFT in VASP at 0 K, in small ordered cells, from structures that the learned potential PET-MAD proposed. Each functional has its own relaxations, but for the hybrids and any G₀W₀, which are on the r²SCAN+rVV10 structures. Of the checks against measurements that bear on such cells, HSE06 passed 1 and missed none, as the members' records say. A doped cell is one arrangement in one shape of cell, either of which can decide the sign of a change."}], "members": [{"member": "n = 0", "note": "Its own record lists a doubt.", "r²SCAN+rVV10": 2.29, "PBEsol": 1.96, "LDA": 1.9, "HSE06": 3.47, "dielectric-dependent hybrid": 3.13}, {"member": "n = 1 in 16 formula units, Ti₁₄Al₂O₃₁", "note": "Its own record lists a doubt.", "r²SCAN+rVV10": 2.42, "PBEsol": 2.1, "LDA": 2.02, "HSE06": 3.61, "dielectric-dependent hybrid": 3.46}, {"member": "n = 1 in 8 formula units, Ti₆Al₂O₁₅", "note": "As the cell repeats, its added Al atoms form endless sheets of sites under 4.7 Å apart. Since the film keeps the shear of its dopants' order, lengths in its plane differ by up to 1.3% in r²SCAN+rVV10 from those of an unsheared film on that electrode, whose permittivity could differ by tens of percent. Its own record lists a doubt.", "r²SCAN+rVV10": 2.56, "PBEsol": 2.18, "LDA": 2.13, "HSE06": 3.78, "dielectric-dependent hybrid": 3.82}], "agreement": {"margin": 0.02, "all methods": {"on_each_member's_sign": {"agree": 3, "disagree": 0}, "on_each_pair's_order": {"agree": 3, "disagree": 0}}, "PBEsol against r²SCAN+rVV10": {"on_each_member's_sign": {"agree": 3, "disagree": 0}, "on_each_pair's_order": {"agree": 3, "disagree": 0}, "mean_difference": -0.343, "mean_absolute_difference_as_percent_of_the_mean_size": 14.2, "mean_absolute_difference_in_changes_between_members_as_percent_of_their_mean_size": 22.2}, "LDA against r²SCAN+rVV10": {"on_each_member's_sign": {"agree": 3, "disagree": 0}, "on_each_pair's_order": {"agree": 3, "disagree": 0}, "mean_difference": -0.407, "mean_absolute_difference_as_percent_of_the_mean_size": 16.8, "mean_absolute_difference_in_changes_between_members_as_percent_of_their_mean_size": 14.8}, "HSE06 against r²SCAN+rVV10": {"on_each_member's_sign": {"agree": 3, "disagree": 0}, "on_each_pair's_order": {"agree": 3, "disagree": 0}, "mean_difference": 1.2, "mean_absolute_difference_as_percent_of_the_mean_size": 49.4, "mean_absolute_difference_in_changes_between_members_as_percent_of_their_mean_size": 14.8}, "dielectric-dependent hybrid against r²SCAN+rVV10": {"on_each_member's_sign": {"agree": 3, "disagree": 0}, "on_each_pair's_order": {"agree": 3, "disagree": 0}, "mean_difference": 1.05, "mean_absolute_difference_as_percent_of_the_mean_size": 43.2, "mean_absolute_difference_in_changes_between_members_as_percent_of_their_mean_size": 155.6}}}]}